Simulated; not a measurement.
{"formula": "Dy4FeGa12", "space_group": "Im-3m", "property": "Bader charges", "method": {"name": "r²SCAN, with Bader's analysis of the density", "program": "our DFT code", "known_error": "In our tests on ten compounds of lanthanides with 4f in the core, our DFT code's charge on the lanthanide was 0.03 to 0.08 e higher than VASP's, and no other element's differed by more."}, "notes": ["A Bader charge is not an oxidation state: in a salt it's usually smaller, and in an alloy it also counts how the atoms share the space.", "Our own script averages the atoms' charges, and gives any maximum of the density on a bond between two like atoms of a non-metal or metalloid to those atoms.", "Electrons between the atoms, as in an electride, count as an atom's unless the density has a maximum there.", "The remaining notes are on the crystal's structure and ground state.", "Dy is calculated as trivalent, with its 4f electrons held in the core, so their moment and levels are left out. Its PAW file is pslibrary's, regenerated with an added f projector that was set by agreement with VASP.", "r²SCAN puts the magnetic metals Cr, Fe and Co too low in energy beside many of their compounds, so one that has been made can seem unstable, most of all where that element is among its competing phases.", "r²SCAN can give a metal moments that are too large, or that the real one lacks, and can choose the wrong order."], "values": {"mean_charges_e": {"Dy": 1.42, "Fe": -0.09, "Ga": -0.46}, "mean_basin_volumes_Å3": {"Dy": 16.5, "Fe": 14.7, "Ga": 19.1}}, "structure": {"cell": {"a": 8.526}, "sites": [["Dy", "8c", 0.25, 0.25, 0.25], ["Fe", "2a", 0, 0, 0], ["Ga", "12d", 0.25, 0, 0.5], ["Ga", "12e", 0.2895, 0, 0]], "relaxed_in": "r²SCAN", "starting_structure": "a measured one from the Crystallography Open Database"}, "ground_state": {"method": "r²SCAN", "program": "our DFT code", "energy_above_hull_meV_per_atom": 5, "magnetic_order_without_4f_moments": "ferromagnetic"}, "run_times": {"this_property": ["Our DFT code, r²SCAN single point with Bader charges (17 atoms, 256 k-points, spin-polarised): 37 s on 16 vCPUs (AMD EPYC)."]}}